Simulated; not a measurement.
{"title": "A matched pair for the selective deposition of Ru: Ru(acac)₂(CO)₂, with no inhibitor, on Ru(0001) and on SiOCH", "precursor": "Ru(acac)₂(CO)₂ [bis(acetylacetonato)dicarbonylruthenium]", "co-reactant": "H₂ [hydrogen]", "series": ["Selective deposition: each precursor, with no inhibitor, on two surfaces. The first is bare Ru(0001), and the second is methylated amorphous SiO₂ (a model of SiOCH), with 2.8 Si–CH₃ and 1.4 OH per nm²", "Selective deposition: Ru(acac)₂(CO)₂ [bis(acetylacetonato)dicarbonylruthenium], with no inhibitor, on two surfaces. The first is bare Ru(0001), and the second is each member in turn"], "method": "Plane-wave PAW DFT, on periodic slabs. Learned potentials quenched any glass and proposed the poses and paths, and r²SCAN+rVV10 refined the lowest, so it gives the structures, bond lengths and charges. The other functionals' energies are single points on those structures, with hybrids only where the slab has a gap. A lower pose or path may exist, and only a few sorts of first reaction were searched.", "known_errors": "Such calculations failed our test of whether they predict a measured selectivity. A kinetic rule, which we fixed beforehand, turned their energies into a call of growth on one surface, on the other, or with no selectivity. It was right for 22 of 50 published cases (44%), where always saying “no selectivity” is right for 25. Of the 25 selective cases it got 6 and had 3 backwards, and it called 9 of the other 25 selective. Where all the functionals agreed it was right for 19 of 38. On 24 further cases it got 11, as does that same guess. This tests the slabs, the energies and that rule together, and says nothing of any one energy's accuracy. The simpler comparisons of rates that are given here weren't tested themselves, and neither they nor the methods' agreement should be read as a forecast of whether or where a film grows. Each surface is one small, ideal patch, which is taken to stay as it is. A rate is that of the most reactive site that was found, however scarce, so a face with few such sites can seem as reactive as one with many. Steps, grain boundaries, dirt, later reactions, the precursor's decomposition in the gas and the growth of nuclei are left out, so a ratio of first steps' rates isn't a film's selectivity. This method's transition states missed our check against measurements: r²SCAN+rVV10 put 18 of 19, mostly of small molecules on silicon and metals, lower against the gas than experiments do, and was off by 0.38 eV on average (76% of their mean size, or 3.7 decades in a rate at 250 °C), and rev-vdW-DF2 by 0.30 eV (59%). A second check judged r²SCAN+rVV10's mean errors by pass marks that we fixed beforehand. Its measurements are mostly of small molecules, and its desorptions mostly of weakly bound ones, near 200 K. The 55 free-energy barriers to desorption from metals were 22% off, mostly too high, which passes, but is no better than guessing one value for all (rev-vdW-DF2 was 30% off, mostly too low, and misses). Without Au and Ag r²SCAN+rVV10's error is 32%, which would miss. The 31 on bare oxides and graphite were 18% off, which passes (rev-vdW-DF2 was 29% off, and misses). The 20 prefactors of desorption were 1.5 decades off, mostly too high, which only just passes, but is no better than guessing one value for all. The 16 free-energy barriers to a first reaction on metals were 26% off, mostly too low, which misses (rev-vdW-DF2 was 26% off, mostly too low, and misses). The 14 free-energy barriers to a layer's decomposition on metals were 51% off, mostly too high, which misses, and is no better than guessing one value for all (rev-vdW-DF2 was 50% off, and misses). The worst was four times too high, in a perfect layer that left its fragments no free site, and 3 more layers gave no value. The 10 chances that a precursor reacts at a collision were 4.2 decades off, too high in 8, which misses, and is no better than guessing one value for all (rev-vdW-DF2 was 4.0 decades off, too high in 8, and misses). About half of those references are our estimates from the dose that saturates a face, whereas the calculation is for its best site. The 12 chances that H₂ or CH₄ reacts at a collision with a metal were 1.6 decades off, too high in 12, which passes (rev-vdW-DF2 was 1.0 decades off, too high in 10, and passes). The 43 full layers' densities were 27% off, which misses. On metals the outcome was right for 42 of 43 molecules that react on heating, and 18 of 27 that leave whole, which misses. Another 5 of its slowest cases hadn't ended. No rate was checked for a precursor of Mo, Ru or Hf, on a native oxide, or for any precursor on a layer. The SiOCH slab may not be in its lowest form. ", "definitions": "Energies are electronic ones, in eV, with no zero-point term. A binding energy, a top and a reaction energy count from the surface and the molecule apart, and are negative where they lie lower. A reaction's top is its highest saddle, or what stands in for one, and its products may lie higher still. Its barrier is that top above the whole molecule's bound state, as it's given. No barrier was searched between that state and the gas or a path's start, so the desorption barrier is taken as the binding's size. A reaction's values are those of the site where its path was followed, and its product may lie lower at another. A table of the fastest reaction's rates takes each method's own fastest at each temperature. A star marks what is bound to the surface, and ·H a molecule or ligand that has taken up a hydrogen.", "rates": {"about": "Rates are by transition-state theory, from each named method's energies on r²SCAN+rVV10's structures, with a value for each temperature. The spread is the range of the methods' logarithms. rev-vdW-DF2 and optB88-vdW are close kin, so their agreement shows little. Gases are ideal, with their translation, rigid rotation, symmetry number and spin. Calculated vibrations are r²SCAN+rVV10's harmonic ones, of the whole molecule and of the surface's light atoms that it engages. A small imaginary one counts as real, and any under 50 cm⁻¹ is raised to that. Estimated vibrations come from a rule of ours, which turns a gas's rigid motions into soft vibrations and is fitted to calculated ones, so their prefactors are only typical ones. On 919 calculated states, most of them outside that fit, it misses the free energy's thermal part by 12% on average (about 13-fold in a rate at 280 °C), and by far more with bulky ligands, so it's shifted to match a like calculated state where there is one. Every site is taken to cover 0.2 nm², to match the calculated one, to ignore its neighbours and to trap each molecule that strikes it while it's empty. Desorption follows from that by detailed balance. “At once” marks a constant over kT/h, about 10¹³ s⁻¹, where this theory fails and no spread is given. A reaction's rate is how fast an unreacted site is converted for good, if that were its only reaction. A product can fall back until its by-product leaves, or until a further step uses it up, which is assumed to take a second. Only the time that a site spends unreacted is counted, so a rate can exceed that step's. An H atom that splits off an arriving molecule on a metal is assumed not to return. The rate includes the wait for a molecule, so it can't exceed the collisions, and methods that all reach that limit may still differ on the barrier. Tunnelling, other conformers and a weakly bound molecule's free gliding are left out, so the spread isn't the whole error. These are single steps on an ideal face, and not rates of growth.", "celsius": [150, 250, 350], "pressures_Pa": {"precursor": 10, "co-reactant": 100}}, "surfaces": {"Ru(0001)": {"is": "bare Ru(0001)", "work_function_eV": {"r²SCAN+rVV10": 5.14}}, "SiOCH": {"is": "methylated amorphous SiO₂ (a model of SiOCH), with 2.8 Si–CH₃ and 1.4 OH per nm²", "note": "This is one patch of 1.5 nm² of one glass, whose sites differ from each other and from other patches'. It has strained small rings, and hollows about 5 Å deep. Its methyls are all on top, where a real low-k film also has them inside, and often pores.", "slab's_band_edges_from_the_vacuum_eV": {"r²SCAN+rVV10": {"highest_filled": -7.73, "lowest_empty": -1.43}, "HSE06-D3(BJ)": {"highest_filled": -8.57, "lowest_empty": -1.24}}}}, "precursor_on_the_clean_surfaces": {"Ru(0001)": {"cell": "1.57 nm², 100 atoms before the gas, 3×3 k-points and 540 eV", "doubts": ["Some of these results are doubtful; see the notes after them."], "whole_molecule": {"held_by": "5 bonds between its C and the face's Ru, 3 bonds between its Ru and the face's Ru and 4 bonds between its O and the face's Ru", "shortest_distances_Å": {"its C to the face's Ru": 2.04, "its Ru to the face's Ru": 2.56, "its O to the face's Ru": 2.09}, "its_most_stretched_bond": "Ru–O, by 116%", "bader_charge_of_the_bound_molecule_e": -1.45, "binding_energy_eV": {"r²SCAN+rVV10": -4.32, "rev-vdW-DF2": -3.51, "optB88-vdW": -3.38, "spread": "0.94 eV (22%)"}, "vibrations": "calculated", "desorption": {"log10_prefactor_per_second_at_250_C": 20.9, "log10_rate_constant_per_second": {"r²SCAN+rVV10": [-31.3, -21.3, -14.5], "rev-vdW-DF2": [-21.7, -13.5, -8.0], "optB88-vdW": [-20.1, -12.2, -6.9], "spread": [11.2, 9.1, 7.6]}}}, "fastest_reaction_by_r²SCAN+rVV10_at_250_C": {"equation": "Ru(acac)₂(CO)₂ → C₁₂H₁₃O₆Ru* + H*, by C–H scission", "doubts": ["Some of these results are doubtful; see the notes after them."], "sort": "scission of one of its C–H bonds", "lengths_at_its_top_Å": {"C–H, parting": 1.4}, "bader_charge_of_the_gas's_atoms_at_its_end_e": -1.39, "reaction_energy_eV": {"r²SCAN+rVV10": -4.4, "rev-vdW-DF2": -3.51, "optB88-vdW": -3.37, "spread": "1.03 eV (23%)"}, "vibrations": "calculated and estimated", "log10_prefactor_per_second_at_250_C": 12.0, "notes_on_the_results": {"doubts": ["By r²SCAN+rVV10 at 250 °C its H could return within a second, so its rate holds only if that H is carried off.", "Its reaction energy is that of a lower form of the product, to which no way was calculated."]}}, "other_reactions": [{"equation": "Ru(acac)₂(CO)₂ → Ru(acac)₂(CO)* + CO*", "doubts": ["Some of these results are doubtful; see the notes after them."], "r²SCAN+rVV10": {"reaction_energy_eV": -4.27}, "notes_on_the_results": {"doubts": ["At 250 °C its product mostly falls back.", "Its reaction energy is that of a lower form of the product, to which no way was calculated."]}}, {"equation": "Ru(acac)₂(CO)₂ → Ru(acac)(CO)₂* + acac*", "doubts": ["Some of these results are doubtful; see the notes after them."], "r²SCAN+rVV10": {"reaction_energy_eV": -4.32}, "notes_on_the_results": {"doubts": ["At 250 °C its product mostly falls back.", "One of its bonds parts where no saddle was located, so its saddle is that of another stage.", "On its path the molecule comes near its periodic image, so the values include that contact.", "Its reaction energy is that of a lower form of the product, to which no way was calculated."]}}], "notes_on_the_results": {"doubts": ["The bound molecule has a bond far longer than in the gas (Ru–O, by 116%), so it's only loosely called whole. Its binding, and the barriers that count from it, are those of a molecule that has already opened or partly come apart."]}}, "SiOCH": {"cell": "1.45 nm², 109 atoms before the gas, 1×1 k-points and 540 eV", "doubts": ["Some of these results are doubtful; see the notes after them."], "whole_molecule": {"held_by": "1 hydrogen bond between its O and the face's H", "shortest_distances_Å": {"its O to the face's H": 1.87}, "bader_charge_of_the_bound_molecule_e": 0.02, "binding_energy_eV": {"r²SCAN+rVV10": -1.08, "rev-vdW-DF2": -0.96, "optB88-vdW": -1.36, "HSE06-D3(BJ)": -1.18, "ωB97M-V": -1.18, "spread": "0.40 eV (37%)"}, "vibrations": "calculated", "desorption": {"log10_prefactor_per_second_at_250_C": 19.8, "log10_rate_constant_per_second": {"r²SCAN+rVV10": [8.1, 10.4, 11.9], "rev-vdW-DF2": [9.5, 11.5, 12.8], "optB88-vdW": [4.8, 7.7, 9.6], "HSE06-D3(BJ)": [6.9, 9.4, 11.0], "ωB97M-V": [7.0, 9.4, 11.1], "spread": [4.7, 3.8, 3.2]}}}, "fastest_reaction_by_r²SCAN+rVV10_at_250_C": {"equation": "O–H* + Ru(acac)₂(CO)₂ → O–Ru(acac)(CO)₂* + Hacac (one of its paths)", "sort": "exchange of its acac with the face's O–H", "lengths_at_its_top_Å": {"O–H, parting": 1.0, "H–O, forming": 1.51, "Ru–O, forming": 2.65}, "reaction_energy_with_the_by_product_in_the_gas_eV": {"r²SCAN+rVV10": 0.92, "rev-vdW-DF2": 0.84, "optB88-vdW": 0.69, "HSE06-D3(BJ)": 0.62, "ωB97M-V": 0.91, "spread": "0.30 eV (33%)"}, "the_same_with_the_product_settled_to_a_lower_form_which_the_rates_do_not_use_eV": {"r²SCAN+rVV10": 0.8, "rev-vdW-DF2": 0.74, "optB88-vdW": 0.52, "HSE06-D3(BJ)": 0.44, "ωB97M-V": 0.71, "spread": "0.36 eV (45%)"}, "desorption_barrier_of_the_by_product_eV": {"r²SCAN+rVV10": 1.42, "rev-vdW-DF2": 1.21, "optB88-vdW": 1.48, "HSE06-D3(BJ)": 1.22, "ωB97M-V": 1.48, "spread": "0.27 eV (19%)"}, "vibrations": "calculated", "log10_prefactor_per_second_at_250_C": 12.7}, "other_reactions": [{"equation": "O–H* + Ru(acac)₂(CO)₂ → O–Ru(acac)(CO)₂* + Hacac (one of its paths)", "doubts": ["Some of these results are doubtful; see the notes after them."], "r²SCAN+rVV10": {"reaction_energy_with_the_by_product_in_the_gas_eV": 1.14, "the_same_with_the_product_settled_to_a_lower_form_which_the_rates_do_not_use_eV": 0.84}, "notes_on_the_results": {"doubts": ["Its rate has the by-product leave before the product takes its settled form. If the two go together, the reaction may last more readily than its rate says, by up to 2.6 decades in r²SCAN+rVV10 at 250 °C."]}}, {"equation": "Ru(acac)₂(CO)₂ → Ru(acac)₂(CO)* + CO", "r²SCAN+rVV10": {"reaction_energy_with_the_by_product_in_the_gas_eV": 0.68}}], "notes_on_the_results": {"doubts": ["D3's coefficients for Ru switch near these structures, by a step of about 0.10 eV for each such atom, so HSE06-D3(BJ)'s values are less sure."]}}}, "co_reactant_on_the_clean_surface": {"Ru(0001)": {"cell": "1.01 nm², 64 atoms before the gas, 3×3 k-points and 510 eV", "doubts": ["Some of these results are doubtful; see the notes after them."], "whole_molecule": {"held_by": "2 bonds between its H and the face's Ru", "shortest_distances_Å": {"its H to the face's Ru": 1.7}, "its_most_stretched_bond": "H–H, by 28%", "bader_charge_of_the_bound_molecule_e": -0.07, "binding_energy_eV": {"r²SCAN+rVV10": -0.68, "rev-vdW-DF2": -0.51, "optB88-vdW": -0.43, "spread": "0.25 eV (37%)"}, "vibrations": "calculated", "desorption": {"log10_prefactor_per_second_at_250_C": 14.7, "log10_rate_constant_per_second": {"r²SCAN+rVV10": [7.1, 8.5, 9.5], "rev-vdW-DF2": [9.1, 10.2, 10.9], "optB88-vdW": [10.1, 11.0, 11.6], "spread": [3.0, 2.5, 2.1]}}}, "fastest_reaction_by_r²SCAN+rVV10_at_250_C": {"equation": "H₂ → H* + H*", "doubts": ["Some of these results are doubtful; see the notes after them."], "sort": "scission of its H–H bond", "lengths_at_its_top_Å": {"H–H, parting": 1.17}, "bader_charge_of_the_gas's_atoms_at_its_end_e": -0.56, "barrier_eV": {"r²SCAN+rVV10": 0.02, "rev-vdW-DF2": 0.03, "optB88-vdW": 0.04, "spread": "0.02 eV"}, "top_eV": {"r²SCAN+rVV10": -0.66, "rev-vdW-DF2": -0.48, "optB88-vdW": -0.38, "spread": "0.28 eV (42%)"}, "reaction_energy_eV": {"r²SCAN+rVV10": -1.38, "rev-vdW-DF2": -1.17, "optB88-vdW": -1.04, "spread": "0.34 eV (25%)"}, "vibrations": "calculated", "notes_on_the_results": {"doubts": ["By r²SCAN+rVV10 at 250 °C its H could return within a second, so its rate holds only if that H is carried off."]}}, "log10_rate_of_the_fastest_reaction_per_site_per_second": {"r²SCAN+rVV10": [6.3, 6.2, 6.2], "rev-vdW-DF2": [6.3, 6.2, 6.2], "optB88-vdW": [6.3, 6.2, 6.2], "spread": [0.0, 0.0, 0.0]}, "notes_on_the_results": {"doubts": ["The bound molecule has a bond far longer than in the gas (H–H, by 28%), so it's only loosely called whole."]}}}, "co_reactant_on_what_the_precursor_leaves_at_250_C": {"SiOCH": {"the_fragment": "It's the product of O–H* + Ru(acac)₂(CO)₂ → O–Ru(acac)(CO)₂* + Hacac. The fragment is taken as given. By r²SCAN+rVV10 at 250 °C and 10 Pa it forms at 10^-6.6 s⁻¹ for each site. An atom that is called the face's may be the fragment's.", "cell": "1.45 nm², 127 atoms before the gas, 1×1 k-points and 540 eV", "whole_molecule": {"held_by": "2 bonds between its H and the face's Ru", "shortest_distances_Å": {"its H to the face's Ru": 1.75}, "its_most_stretched_bond": "H–H, by 13%", "bader_charge_of_the_bound_molecule_e": 0.04, "binding_energy_eV": {"r²SCAN+rVV10": -0.54, "rev-vdW-DF2": -0.41, "optB88-vdW": -0.37, "HSE06-D3(BJ)": -0.39, "ωB97M-V": -0.53, "spread": "0.17 eV (31%)"}, "vibrations": "calculated", "desorption": {"log10_prefactor_per_second_at_250_C": 15.5, "log10_rate_constant_per_second": {"r²SCAN+rVV10": [10.4, 11.4, 12.0], "rev-vdW-DF2": [12.0, 12.6, 13.1], "optB88-vdW": [12.5, "at once", "at once"], "HSE06-D3(BJ)": [12.2, 12.9, "at once"], "ωB97M-V": [10.6, 11.5, 12.1], "spread": [2.1, null, null]}}}, "fastest_reaction_by_r²SCAN+rVV10_at_250_C": {"equation": "Ru(acac)(CO)₂* + H₂ → RuH(CO)₂* + Hacac", "sort": "transfer of its hydrogen to the fragment's acac", "lengths_at_its_top_Å": {"H–H, parting": 1.1, "H–O, forming": 1.27, "Ru–H, forming": 1.69}, "barrier_eV": {"r²SCAN+rVV10": 0.86, "rev-vdW-DF2": 0.8, "optB88-vdW": 0.86, "HSE06-D3(BJ)": 0.83, "ωB97M-V": 0.96, "spread": "0.16 eV (19%)"}, "top_eV": {"r²SCAN+rVV10": 0.31, "rev-vdW-DF2": 0.39, "optB88-vdW": 0.49, "HSE06-D3(BJ)": 0.44, "ωB97M-V": 0.43, "spread": "0.18 eV (58%)"}, "reaction_energy_with_the_by_product_in_the_gas_eV": {"r²SCAN+rVV10": 0.73, "rev-vdW-DF2": 0.64, "optB88-vdW": 0.97, "HSE06-D3(BJ)": 0.63, "ωB97M-V": 0.79, "spread": "0.34 eV (47%)"}, "the_same_with_the_product_settled_to_a_lower_form_which_the_rates_do_not_use_eV": {"r²SCAN+rVV10": 0.61, "rev-vdW-DF2": 0.53, "optB88-vdW": 0.81, "HSE06-D3(BJ)": 0.47, "ωB97M-V": 0.66, "spread": "0.34 eV (56%)"}, "desorption_barrier_of_the_by_product_eV": {"r²SCAN+rVV10": 1.52, "rev-vdW-DF2": 1.36, "optB88-vdW": 1.59, "HSE06-D3(BJ)": 1.48, "ωB97M-V": 1.57, "spread": "0.23 eV (15%)"}, "vibrations": "calculated", "log10_prefactor_per_second_at_250_C": 12.6}, "log10_rate_of_the_fastest_reaction_per_site_per_second": {"r²SCAN+rVV10": [-1.1, -0.2, 0.4], "rev-vdW-DF2": [-1.9, -0.9, -0.3], "optB88-vdW": [-3.5, -1.9, -1.1], "HSE06-D3(BJ)": [-2.5, -1.4, -0.7], "ωB97M-V": [-2.4, -1.3, -0.6], "spread": [2.4, 1.7, 1.5]}}}, "comparison": {"about": "These are calculated steps on ideal slabs, and no forecast of whether or where a film grows, even where the methods agree. A rule that we built on such steps called 22 of 50 published cases of selective deposition rightly (44%), where always saying “no selectivity” gets 25. What follows comes from the same states as the rates above. The precursor's uptake is how often an empty site gains it for at least a second. Where the bound molecule stays that long, every collision is assumed to count, less any that a calculated saddle before that state turns back. Otherwise it's the collisions times the chance of its likeliest reaction that leaves its central atom there. It has a range where a product can fall back or carry that atom off, or where the whole molecule, if it ignored its neighbours, would fill most sites but leaves within a second, as the further step that uses that state up takes a second or no time. Where r²SCAN+rVV10 has a by-product leave within that second, its calculated exit is the further step, and gives no range.", "log10_of_the_precursor's_uptake_on_Ru(0001)_over_that_on_SiOCH": {"r²SCAN+rVV10": ["10.5 to 12.1", 10.6, 10.0], "rev-vdW-DF2": [12.4, 11.4, 10.7], "optB88-vdW": ["6.4 to 9.2", 7.9, 7.4], "spread": [6.0, 3.5, 3.3]}, "at_250_C": "By r²SCAN+rVV10, on Ru(0001) the precursor binds by 4.3 eV and stays, and is assumed to be taken up at every collision, which is an upper limit, as any barrier on its way in is left out. On Ru(0001) its bound state already has a bond far longer than in the gas, and so is partly reacted. On SiOCH the precursor is taken up by reacting (O–H* + Ru(acac)₂(CO)₂ → O–Ru(acac)(CO)₂* + Hacac (one of its paths)), at about 10^-7 s⁻¹. Its calculated uptake is at least tenfold faster on Ru(0001) by all 3 methods."}}